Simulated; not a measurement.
{"formula": "AgMoBrCl6", "space_group": "P1", "property": "orbital make-up of the electronic states", "method": {"name": "r²SCAN+rVV10, with Löwdin's projections of the states", "program": "our DFT code", "known_error": "In our tests on 61 crystals, our DFT code and VASP agreed within 0.05 eV on a centre and 1 point on a share nine times in ten, but another choice of orbitals often changes a share by 10 to 60% of itself, and typically moves a centre by 0.1 eV, or by 0.3 for an early metal's d and 0.7 for a metal's p."}, "notes": ["Our DFT code projects the states on free atoms' orbitals, made orthogonal by Löwdin's method, and our own script averages over energy, so counts and shares are approximate.", "A shell's centre is the mean energy of the middle 80% of its filled states, over all its element's atoms, and its marks are the means around their 10% and 90% points. Its count includes its share of the bonds, so a formally empty shell has one too.", "Energies are from the valence-band top, and states are counted down to −12 eV, or −17 for Mo 4d, Br 4p and Cl 3p. A shell may have gaps between its marks, so its centre is a mean and needn't be a level. Weight in a distant band can pull a mark far out, and the centre too.", "The shares of the highest filled and the lowest empty state are means over any states that are degenerate with them. Those within 0.3 eV can differ, since a flatter band nearby can outweigh that state.", "The rest of the states lies in shells that aren't named, such as most elements' outer s, or in no orbital, as between the atoms. Most metals' empty p shells aren't projected on, so their neighbours' counts and shares take in part of that weight.", "These states are calculated without spin–orbit coupling, which would split Br 4p.", "The remaining notes are on the crystal's structure and ground state.", "r²SCAN+rVV10 puts Cu's and Ag's filled d levels too high, so such a compound's gap is typically 1 to 2 eV too narrow, and can close."], "caution": "The crystal's structure or ground state is in some doubt; see the notes after the results.", "structure": {"cell": {"a": 6.232, "b": 6.383, "c": 8.05, "alpha": 62.76, "beta": 64.01, "gamma": 67}, "sites": [["Ag", "1a", 0, 0, 0], ["Mo", "1a", 0.6774, 0.1142, 0.5756], ["Br", "1a", 0.2786, 0.6845, 0.1881], ["Cl", "1a", 0.0854, 0.9591, 0.5014], ["Cl", "1a", 0.2415, 0.2818, 0.6769], ["Cl", "1a", 0.645, 0.1217, 0.2978], ["Cl", "1a", 0.6039, 0.7373, 0.7382], ["Cl", "1a", 0.6456, 0.1287, 0.8754], ["Cl", "1a", 0.7257, 0.5016, 0.4067]], "relaxed_in": "r²SCAN+rVV10", "starting_structure": "a calculated one from the Alexandria database"}, "values": {"filled_shells": {"Ag 4d": {"electrons_per_atom": 9.7, "centre_eV": -2.57, "lower_mark_eV": -4.0, "upper_mark_eV": -0.9}, "Mo 4d": {"electrons_per_atom": 4.5, "centre_eV": null, "lower_mark_eV": null, "upper_mark_eV": -1.0}, "Br 4p": {"electrons_per_atom": 5.4, "centre_eV": -1.09, "lower_mark_eV": -3.5, "upper_mark_eV": -0.2}, "Cl 3p": {"electrons_per_atom": 5.2, "centre_eV": -3.02, "lower_mark_eV": -5.0, "upper_mark_eV": -1.3}}, "shares_within_0.3_eV_of_the_valence_band_top_percent": {"Br 4p": 46, "Cl 3p": 25, "Ag 4d": 17, "Mo 4d": 8, "the rest": 3}, "shares_within_0.3_eV_of_the_conduction_band_bottom_percent": {"Mo 4d": 55, "Cl 3p": 34, "Br 4p": 6, "Ag 4d": 2, "the rest": 3}, "shares_of_the_highest_filled_state_percent": {"Br 4p": 33, "Cl 3p": 32, "Ag 4d": 22, "Mo 4d": 9, "the rest": 4}, "shares_of_the_lowest_empty_state_percent": {"Mo 4d": 57, "Cl 3p": 30, "Br 4p": 6, "Ag 4d": 3, "the rest": 4}}, "ground_state": {"method": "r²SCAN+rVV10", "program": "our DFT code", "energy_above_hull_meV_per_atom": 84, "magnetic_order": "none"}, "notes_on_the_results": {"notes": ["Part of Mo 4d lies far down, among the s bands, which pull its lower mark down to −10.1 eV, and can pull its centre too, which comes out at −4.35 eV, so neither is given as a value.", "The remaining notes are on the crystal's structure and ground state.", "The crystal's relaxation moved far from the starting structure."]}, "run_times": {"this_property": ["Our DFT code, r²SCAN+rVV10 single point with density of states (9 atoms, 180 k-points, 880-point k-mesh for the density of states): 2.6 min on 16 vCPUs (Intel Xeon)."]}}